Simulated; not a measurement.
{"formula": "NaZnP", "space_group": "P4/nmm", "property": "point defect", "of": {"defect": "Na vacancy"}, "method": {"name": "HSE06 supercell at one k-point, with the atoms held where r²SCAN left them after a search in PBEsol, and corrected for its size", "program": "VASP 6.6.1, with our DFT code for the band gap and the permittivities, and pydefect 0.10.1 for the correction"}, "notes": ["Charges from +1 to −1 were calculated, in a supercell of 48 atoms whose images lie 10.6 Å apart. There, at one mean-value k-point, away from Γ, VASP relaxed seven defect structures with PBEsol, and then, with r²SCAN, the best at each charge that the defect held. A relaxation stops, often at its first step in the second functional, once it is predicted to gain under 4 meV more in the first or 8 meV in the second, and that gain is counted. One that runs out of steps may have up to 50 meV left. The size correction (after Kumagai and Oba) uses a static permittivity of 10.8 to 18.2 by axis.", "A shallow level's depth isn't the hybrid's own, since the model takes its mass and permittivity from the study in r²SCAN.", "The remaining notes are on the crystal's structure and ground state.", "A real form can lie above another if it is made at high pressure or temperature. DFT can also misrank two forms, as r²SCAN puts rutile above anatase, and hcp Co above bcc.", "The gap in r²SCAN is typically 20 to 30% too narrow, by our tests."], "caution": "Some of these results are doubtful; see the notes after them.", "structure": {"origin_choice": 2, "cell": {"a": 4.03, "c": 6.864}, "sites": [["Na", "2c", 0.25, 0.25, 0.3552], ["Zn", "2a", 0.75, 0.25, 0], ["P", "2c", 0.25, 0.25, 0.7886]], "relaxed_in": "r²SCAN", "starting_structure": "a calculated one from the Materials Project"}, "values": {"host_band_gap_eV": 1.77, "stable_charges": [0, -1], "transition_levels": [{"charges": "0/-1", "above_valence_band_eV": 0.04, "below_conduction_band_eV": 1.73, "kind": "shallow acceptor"}]}, "ground_state": {"method": "r²SCAN", "program": "our DFT code", "energy_above_hull_meV_per_atom": 21, "magnetic_order": "none"}, "notes_on_the_results": {"notes": ["VASP then ran HSE06 on two of the defect's structures and on the perfect cell, with the atoms held. Those are the states that were stable in r²SCAN or might become so, and the hybrid hasn't tested any other charge. The valence-band top is the perfect cell's highest level, moved by r²SCAN's step from its k-point to the true top, and the gap of 1.8 eV is HSE06's by our DFT code.", "As the Fermi level rises through the gap, the defect's charge goes from 0 to −1. (0/−1) is shallow: no deeper state of its hole was found, and a hydrogen-like model with a calculated band mass of 0.64 free-electron masses binds it by roughly 0.038 eV. No positive state was found to be stable in the gap.", "Counting from the valence-band top, the study from r²SCAN's energies, in the same gap, has (0/−1) shallow, about 0.038 eV from the valence-band top by a hydrogen-like model.", "At a charge of −1, its 5 nearest P (at first 2.97 to 3.02 Å away) move about 0.05 Å outwards, its 4 nearest Zn (at first 3.16 Å away) move about 0.05 Å inwards, and its 4 nearest Na (at first 3.47 Å away) move about 0.15 Å inwards.", "In HSE06 some of the charge is in a band at a charge of 0, so that state is left out.", "These further numbers aren't settled. A state at a charge of 0 isn't counted, since some of the charge is in a band. If it is counted, then by HSE06's own states, at 0 and −1, (0/−1) lies 0.28 eV inside the valence band. The energy of so spread a hole depends on the cell. At its one k-point, the perfect crystal's highest filled level lies 0.58 eV below the valence-band top, and the hole gains up to 0.15 eV by exchange with itself.", "The remaining notes are on the crystal's structure and ground state.", "The crystal lies 21 meV per atom above another structure of this formula, one built by analogy with a form of KZnP, in space group P6_3/mmc."], "on_the_method": {"known_error": "This sort of defect wasn't checked systematically, but donors' levels deeper than 0.1 eV were 0.3 eV from measured ones on average, and anion vacancies' 0.5 eV."}}, "run_times": {"this_property": ["Our DFT code, r²SCAN single point (6 atoms, 96 k-points): 4 s on 4 vCPUs (AMD EPYC).", "Our DFT code, HSE06 single point with band energies (6 atoms, 128 k-points, bands at 3 k-points): 28 s on 16 vCPUs (AMD EPYC).", "Our DFT code, r²SCAN single point with band energies (6 atoms, 245 k-points, bands at 4 k-points): 4 s on 4 vCPUs (AMD EPYC).", "Our DFT code, r²SCAN DFPT Γ-point phonons, permittivity and Born charges with their ground state (6 atoms, 192 k-points, 1,352-point k-mesh for the density and further k-points of its own for the field's response): 36 s on 16 vCPUs (Intel Xeon).", "pydefect, finite-size charge corrections, 7 runs: 2 to 3 s each on 4 vCPUs, summing to 18 s.", "Its runs, timed or not, include those on the perfect crystal, and the semilocal search for the defect's structures."]}}